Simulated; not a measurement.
{"material": "amorphous Hf₅₁Sc₄₉ oxide", "nominal_atomic_percent": {"Hf": 18.51, "O": 63.7, "Sc": 17.79}, "how_its_cells_were_made": "The learned potential PET-MAD-S 1.6 cooled 6 melts of about 101 atoms (starting temperature 3900 to 4400 K) at 86 to 97 K/ps, with its pressure corrected to DFT's, to 45% of their starting temperature, and then to 300 K in a few ps. VASP, in r²SCAN+rVV10 without spin, then relaxed each glass's atoms and volume at 0 K. Springs kept the hot anions from pairing. So fast a quench leaves more disorder than a real glass has, and the composition may really crystallise or unmix.", "cell": "Number 2 of 6. One cell's values scatter about the glass's.", "atoms_in_the_cell": {"Hf": 18, "O": 63, "Sc": 18}, "structure": {"method": "A learned potential's quench, last relaxed in r²SCAN+rVV10 by our DFT code.", "cubic_cell_side_angstrom": 10.571, "positions_angstrom": {"Hf": [[1.76, 8.78, 6.23], [8.56, 8.63, 9.43], [8.72, 6.12, 7.16], [4.0, 3.52, 9.78], [9.56, 5.72, 0.77], [7.16, 7.49, 4.45], [9.24, 9.51, 6.48], [10.38, 3.75, 3.05], [1.03, 8.69, 0.69], [1.59, 3.87, 6.07], [3.99, 2.6, 3.9], [3.18, 0.67, 1.15], [0.98, 5.99, 8.54], [3.28, 8.99, 8.95], [6.25, 0.54, 9.54], [5.9, 8.29, 7.33], [1.23, 0.67, 3.91], [5.5, 10.19, 3.62]], "O": [[0.85, 4.74, 1.53], [5.69, 3.57, 3.06], [5.67, 6.25, 6.57], [1.73, 7.85, 8.22], [0.64, 6.81, 10.57], [10.52, 2.24, 4.45], [2.45, 2.02, 5.21], [4.18, 9.42, 2.32], [3.56, 4.32, 4.97], [1.59, 2.42, 7.56], [6.75, 3.22, 5.77], [9.74, 9.5, 0.42], [1.72, 10.1, 2.1], [8.4, 7.31, 0.53], [6.12, 5.94, 3.89], [4.81, 1.26, 2.39], [3.82, 4.36, 1.09], [8.46, 5.8, 5.15], [1.78, 10.19, 10.08], [2.47, 5.37, 7.1], [2.25, 4.79, 9.7], [7.2, 0.47, 2.87], [10.5, 5.01, 7.06], [10.14, 4.57, 9.7], [9.27, 5.45, 2.75], [9.76, 7.17, 8.53], [2.96, 7.96, 0.27], [8.9, 8.12, 3.66], [0.86, 7.64, 2.49], [2.41, 10.35, 7.55], [2.2, 7.29, 4.92], [10.46, 7.85, 5.97], [9.83, 0.12, 2.84], [4.95, 1.18, 5.07], [5.68, 6.59, 0.89], [8.34, 2.98, 3.08], [2.57, 2.07, 10.35], [5.4, 2.21, 10.54], [5.14, 0.17, 7.73], [5.09, 8.18, 9.19], [8.05, 0.37, 5.67], [7.74, 4.66, 8.12], [7.88, 4.49, 0.37], [9.99, 9.89, 8.26], [0.13, 2.38, 1.59], [7.87, 7.98, 6.33], [4.44, 10.33, 10.36], [6.51, 8.54, 2.73], [2.61, 9.86, 4.62], [2.46, 1.93, 2.74], [7.03, 9.56, 0.17], [3.82, 8.21, 6.91], [0.75, 4.83, 4.45], [3.45, 6.55, 2.64], [7.16, 2.0, 8.34], [7.3, 7.19, 8.57], [5.25, 4.93, 9.14], [10.21, 1.91, 9.65], [7.42, 9.75, 8.12], [5.81, 8.92, 5.2], [7.87, 1.59, 0.28], [4.43, 2.86, 7.75], [0.31, 10.35, 5.63]], "Sc": [[8.31, 9.14, 2.06], [6.56, 2.23, 1.75], [8.47, 3.17, 9.43], [3.48, 1.32, 6.85], [7.3, 4.33, 4.23], [6.53, 1.32, 6.58], [5.24, 8.5, 0.77], [5.0, 5.43, 2.31], [3.72, 6.24, 5.81], [2.67, 8.3, 3.21], [0.95, 3.32, 10.53], [10.46, 6.75, 4.18], [2.42, 5.92, 0.98], [0.88, 0.77, 8.54], [6.74, 5.89, 9.97], [8.75, 1.25, 4.04], [9.66, 0.96, 0.82], [5.88, 4.3, 7.32]]}}, "density": {"method": "The volume that VASP's r²SCAN+rVV10 gave after the learned potential's quench.", "known_error": "It was 4% from the measured density (root mean square) in 45 oxide glasses and dense films.", "g_per_cm3": 7.07}, "thermal_conductivity": {"method": "Calculated by the harmonic theory of Allen and Feldman, in r²SCAN+rVV10 without spin, by our plane-wave PAW DFT code. That relaxed the cell's atoms again at its volume, to 0.003 eV/Å, and found its force constants by perturbation theory, at 500 eV and Γ. They were interpolated to 4×4×4 wavevectors, with the long-ranged forces of the Born charges. A mode's diffusivity sums its couplings to the others by the heat flux, and we gave that sum's delta function a Gaussian's standard deviation of 1.2 meV, which is four spacings of the lower half of the modes. The modes have Bose–Einstein statistics, and the structure is frozen at every temperature. Anharmonicity, the long free paths of sound waves, any electrons' heat and a film's interfaces are left out.", "known_error": "It usually reads low, and it failed its check on films. For about 55 bulk oxide glasses at room temperature, it gave a median 0.8 of the measured value, and 0.65 to 1.1 for eight in ten. About a quarter of those were measured as diffusivities, which we multiplied by our own heat capacities. For 19 oxide and nitride films the median was 0.8 too, but that range was 0.5 to 1.6, and it predicted the changes between one laboratory's films no better than assuming none. In–Zn and In–Ga–Zn oxides read 0.45 to 0.75, and no oxide of Hf or Zr could be checked. Other temperatures are nearly unchecked, and the cold values can be much lower still, as Si₃N₄'s was at 100 K.", "at_300_k_w_per_m_k": 0.986, "along_x_y_and_z_at_300_k_w_per_m_k": [1.01, 0.96, 0.99], "by_temperature_w_per_m_k": {"100 K": 0.453, "150 K": 0.656, "200 K": 0.806, "250 K": 0.912, "300 K": 0.986, "400 K": 1.08, "500 K": 1.13, "600 K": 1.15}}, "dielectric_response": {"method": "Perturbation theory in r²SCAN+rVV10 by our DFT code, on a shifted 2×2×2 mesh, with the ions' part from the harmonic modes at Γ. One soft mode can dominate that part in a cell.", "known_error": "These weren't themselves checked against measurements. In 356 oxide cells both constants were a median 2% above those of a method in VASP, whose static constant erred by about 25% against measured oxides. That one was 1.6 to 1.8 times too high for five of nine films with much La or Zr, and only 0.4 to 0.6 of the four highest measured constants, those of Nb₂O₅, SrTa₂O₆, LaLuO₃ and a bismuth borate.", "electronic_dielectric_constant": 4.42, "static_dielectric_constant": 19.5, "mean_born_charges_e": {"Hf": 4.93, "O": -2.49, "Sc": 3.77}}, "run_times": ["r²SCAN+rVV10 relaxation, perturbation theory with a field and Allen–Feldman sums in our DFT code (99 atoms): 687 s on 16 vCPUs (AMD EPYC)."]}